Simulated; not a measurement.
{"formula": "Cs3RhCl6", "space_group": "C2/m", "property": "band gap under pressure", "method": {"name": "r²SCAN+rVV10, from cells of slightly less and more volume with the shape and atoms relaxed, at 0 K", "program": "dft", "known_error": "In our tests of r²SCAN on nine mostly stiff crystals without moments, the gap's dE/d ln V was on average 1.0 eV from the measured one and its dE/dP 7 meV per GPa, though a soft crystal's error per GPa can be many times that."}, "notes": ["The remaining notes are on the crystal's structure and ground state.", "In our tests on compounds of Rh, Ir, Pd, Pt or Au with oxygen or a halogen, the gap in r²SCAN+rVV10 was typically 30 to 50% narrower than HSE06's, which may itself be too wide."], "caution": "Some of these results are doubtful; see the notes after them.", "structure": {"cell": {"a": 12.954, "b": 7.419, "c": 8.076, "beta": 122.36}, "sites": [["Cs", "2a", 0, 0, 0], ["Cs", "4i", 0.2351, 0, 0.737], ["Rh", "2d", 0, 0.5, 0.5], ["Cl", "4i", 0.2958, 0, 0.2329], ["Cl", "8j", 0.0451, 0.2772, 0.3415]], "relaxed_in": "r²SCAN+rVV10", "starting_structure": "a calculated one from the Open Quantum Materials Database"}, "values": {"gap_slope_with_pressure_meV_per_GPa": 22.4, "gap_slope_with_log_volume_eV": -0.44, "least_direct_gap_slope_with_log_volume_eV": -0.69, "hydrostatic_bulk_modulus_GPa": 19.9}, "ground_state": {"method": "r²SCAN+rVV10", "program": "dft", "energy_above_hull_meV_per_atom": 37, "band_gap_eV": 2.25, "magnetic_order": "none"}, "notes_on_the_results": {"notes": ["With 2% less and more volume (steps of 0.02 in ln V), and the shape and atoms relaxed, the pressure changes by +0.42 and −0.38 GPa, which is a bulk modulus of 19.9 GPa. Each 1% of volume changes a by 0.48%, b by 0.48% and c by 0.16%, and the angles too.", "The r²SCAN+rVV10 gap changes by +9 meV when squeezed and by −9 meV when stretched, so dE/d ln V is −0.44 eV and dE/dP is 22.4 meV per GPa.", "The least direct gap changes by +14 meV when squeezed and by −14 meV when stretched, so its dE/d ln V is −0.69 eV and its dE/dP is 34.6 meV per GPa.", "A slope of under 1 eV in the volume is within the method's error, so even its sign is unsure.", "The remaining notes are on the crystal's structure and ground state.", "Another structure of this formula, one built by analogy with a form of K₃RhCl₆, in space group P2_1/c, lies 32 meV per atom below the crystal."]}, "run_times": {"this_property": ["r²SCAN+rVV10 relaxation in a fixed cell, 9 runs (10 atoms, 120 k-points): from 8 s (1 step) to 31 s (3 steps) on 16 vCPUs (Intel Xeon), summing to 2.0 min.", "r²SCAN+rVV10 single point with band energies, 3 runs (10 atoms, 3×3×3 k-mesh, bands at 48 k-points): 9 to 23 s each on 16 vCPUs (Intel Xeon), summing to 42 s.", "Together these used 44 vCPU-minutes."]}}